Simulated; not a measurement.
{"formula": "CaPtP", "space_group": "I4_1md", "property": "plasma frequency and Fermi velocity", "method": {"name": "r²SCAN", "program": "The DFT code and BoltzTraP2 26.3.1", "known_error": "In our tests on 28 metals, its plasma frequencies missed the measured ones by 13% in the median and were mostly too high, most of all in the magnets Fe and FeSn, at 1.7 and 2.6 times the measured."}, "notes": ["BoltzTraP2 interpolated the bands from 525 irreducible k-points. The sums over the Fermi surface are at 300 K, without spin–orbit coupling. The plasma frequency is Drude's, unscreened. All electrons are taken to have one mean free path λ, which isn't calculated. Correlations that make electrons heavier are left out."], "caution": "The crystal's structure or ground state is in some doubt; see the notes after the results.", "values": {"plasma_frequency_eV": 4.11, "rms_fermi_velocity_1e5_m_per_s": 6.44, "resistivity_times_mean_free_path_1e-16_ohm_m2": 19.1, "lowest_plasma_frequency_eV": 3.77, "highest_plasma_frequency_eV": 4.27, "resistivity_times_mean_free_path_along_best_axis_1e-16_ohm_m2": 16.9, "resistivity_times_mean_free_path_along_worst_axis_1e-16_ohm_m2": 25.4}, "structure": {"cell": {"a": 4.063, "c": 14.188}, "sites": [["Ca", "4a", 0, 0, 0], ["Pt", "4a", 0, 0, 0.4154], ["P", "4a", 0, 0, 0.581]], "relaxed_in": "r²SCAN", "starting_structure": "a calculated one from the Alexandria database"}, "ground_state": {"method": "r²SCAN", "program": "dft", "energy_above_hull_meV_per_atom": 16, "magnetic_order": "none"}, "notes_on_the_results": {"notes": ["The plasma frequency is 4.27 eV in the ab plane and 3.77 along c, with a root mean square of 4.11. On their own k-mesh, these sums have 0.30 states per eV and atom at the Fermi level.", "The resistivity times λ is 16.9 × 10⁻¹⁶ Ω m² in the ab plane and 25.4 along c, with a harmonic mean of 19.1.", "The remaining notes are on the crystal's structure and ground state.", "The crystal lies 16 meV per atom above another structure of this formula, one from the Materials Project in space group Pmc2_1."]}, "run_times": {"this_property": ["r²SCAN single point with band energies, 2 runs (6 atoms, 400 k-points): 36 s (bands at 87 k-points) and 50 s (bands at 161 k-points) on 4 vCPUs (Intel Xeon).", "r²SCAN single point with band energies, 3 runs (6 atoms, 400 k-points): from 14 s (bands at 320 k-points) to 20 s (bands at 525 k-points) on 16 vCPUs (Intel Xeon), summing to 52 s.", "BoltzTraP2, band interpolation and Boltzmann transport, 3 runs (6 atoms, 5 bands): from 5 s (87 irreducible k-points) to 9 s (525 irreducible k-points) on 4 vCPUs (AMD EPYC), summing to 20 s.", "Together these used 21 vCPU-minutes."]}}